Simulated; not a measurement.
{"formula": "C24H12I4N2", "space_group": "P-1", "property": "effective masses", "method": {"name": "r²SCAN+rVV10 without spin–orbit coupling or phonons, as the bare bands' conductivity masses, averaged over each edge's carriers at 300 K", "program": "The DFT code and BoltzTraP2 26.3.1", "known_error": "We have no test on crystals of molecules or on bands as narrow as its electrons', whose masses depend strongly on the functional, and whose real carriers often hop as small polarons."}, "notes": ["A carrier's mass is the harmonic mean over directions.", "The distance to the next band is the least at one k-point, among the states within 0.1 eV of the edge.", "A density-of-states mass gives the effective density of states at 300 K, and can lie under the conductivity mass where a band isn't parabolic.", "Spin–orbit coupling on its heavy atoms can change the masses markedly.", "Values are capped at 50 mₑ. A heavier mass is only rough, and the interpolation's noise can make it far too light.", "Coordinates of k are in the reciprocal axes of the conventional cell."], "caution": "The crystal's structure or ground state is in some doubt; see the notes after the results.", "structure": {"cell": {"a": 4.135, "b": 7.189, "c": 18.991, "alpha": 96.06, "beta": 94.59, "gamma": 99.16}, "sites": [["C", "2i", 0.0059, 0.3015, 0.2878], ["C", "2i", 0.0137, 0.4429, 0.4704], ["C", "2i", 0.0429, 0.341, 0.4163], ["C", "2i", 0.0872, 0.2358, 0.3521], ["C", "2i", 0.1925, 0.063, 0.2215], ["C", "2i", 0.2226, 0.0643, 0.3502], ["C", "2i", 0.2778, 0.9775, 0.2824], ["C", "2i", 0.3019, 0.9786, 0.4111], ["C", "2i", 0.4132, 0.8086, 0.277], ["C", "2i", 0.418, 0.4616, 0.9688], ["C", "2i", 0.4333, 0.8143, 0.4045], ["C", "2i", 0.4899, 0.7291, 0.3374], ["H", "2i", 0.1008, 0.5703, 0.7129], ["H", "2i", 0.2384, 0.0002, 0.1695], ["H", "2i", 0.254, 0.0421, 0.4627], ["H", "2i", 0.4532, 0.744, 0.2248], ["H", "2i", 0.4065, 0.4003, 0.6657], ["H", "2i", 0.4924, 0.7471, 0.4512], ["N", "2i", 0.0563, 0.217, 0.2241], ["I", "2i", 0.2158, 0.6116, 0.8906], ["I", "2i", 0.3353, 0.1673, 0.9397]], "relaxed_in": "r²SCAN+rVV10", "starting_structure": "a measured one from the Crystallography Open Database"}, "values": {"electron_mass_mₑ": 5.9, "electron_masses_by_direction_mₑ": {"along a": 2.3, "at 17° from the normal to the ab plane": 15, "at 19° from b": "over 50"}, "electron_density_of_states_mass_mₑ": 5.0, "effective_density_of_conduction_states_at_300_K_per_cm3": 2.8e+20, "conduction_bottom_at": "zone-boundary point k = (0, 0, 0.5)", "distance_to_the_next_conduction_band_eV": 0.58, "hole_mass_mₑ": 1.8, "hole_masses_by_direction_mₑ": {"at 6° from a": 0.63, "at 4° from b": 8.2, "normal to the ab plane": "over 50"}, "hole_density_of_states_mass_mₑ": 4.0, "effective_density_of_valence_states_at_300_K_per_cm3": 2e+20, "valence_top_at": "zone-boundary point k = (0, 0, 0.5)", "distance_to_the_next_valence_band_eV": 0.18}, "ground_state": {"method": "r²SCAN+rVV10", "program": "dft", "energy_above_hull_meV_per_atom": 388, "magnetic_order": "none"}, "notes_on_the_results": {"notes": ["Electrons, whose edge lies at the zone-boundary point k = (0, 0, 0.5): 2.31 mₑ along a, 15.1 at 17° from the normal to the ab plane and 98 at 19° from b, with a harmonic mean of 5.90. Their density-of-states mass, with all bands and valleys, is 4.95 mₑ. At the edge's own wavevector, the next band lies 0.62 eV higher. Among the states within 0.1 eV of the edge, that vertical distance falls to about 0.58 eV.", "Holes, whose edge lies at the zone-boundary point k = (0, 0, 0.5): 0.63 mₑ at 6° from a, 8.23 at 4° from b and 240 normal to the ab plane, with a harmonic mean of 1.76. Their density-of-states mass, with all bands and valleys, is 3.95 mₑ. At the edge's own wavevector, the next band lies 0.58 eV lower. Among the states within 0.1 eV of the edge, that vertical distance falls to about 0.18 eV.", "The remaining notes are on the crystal's structure and ground state.", "Its volume ends 6% smaller than in the measured structure from which it began. The calculation leaves out thermal and zero-point expansion.", "In our tests on crystals of molecules, so narrow a gap in r²SCAN+rVV10 was typically 25 to 40% narrower than HSE06's, which may itself be too narrow."]}, "run_times": {"this_property": ["r²SCAN+rVV10 single point with band energies, 6 runs (42 atoms, 18 k-points): from 15 s (bands at 1 k-point) to 85 s (bands at 320 k-points) on 16 vCPUs (Intel Xeon), summing to 4.7 min.", "BoltzTraP2, band interpolation and Boltzmann transport (42 atoms, 3 bands, 474 irreducible k-points): 4 s on 4 vCPUs (AMD EPYC).", "Together these used 75 vCPU-minutes."]}}